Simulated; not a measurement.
{"formula": "Ca3SeF3", "space_group": "R-3", "property": "dielectric response", "method": {"name": "r²SCAN perturbation theory, at 0 K", "program": "dft", "known_error": "In our tests against measurements, in r²SCAN, electronic permittivities of main-group and closed-shell compounds were typically 4% too high (65 crystals), and static ones under 20 were 4% off (85, mostly measured at room temperature)."}, "notes": ["In our tests on crystals that have gaps under 1.5 eV and no Pb or Bi, the electronic permittivity was up to 40% off.", "The indices and the reflectance, at normal incidence, hold well below the gap and above the vibrations, and the polarisability is by Clausius and Mossotti's relation. A single permittivity is a mean over directions, and the single index and the reflectance follow from the mean electronic permittivity. The principal indices are listed lowest first, and the birefringence is their spread.", "Tensors have x along a and y in the plane of a and b, and a Born tensor is that of the atom at its site's listed position, with a row for each direction of the field.", "The listed frequencies are harmonic, at Γ and transverse, with each degenerate set given once. Stability away from Γ wasn't calculated.", "The remaining notes are on the crystal's structure and ground state.", "The gap in r²SCAN is typically 20 to 30% too narrow, by our tests."], "caution": "Some of these results are doubtful; see the notes after them.", "values": {"static_permittivity": 10.8, "electronic_permittivity": 4.47, "ionic_permittivity": 6.35, "refractive_index": 2.11, "principal_refractive_indices": [2.036, 2.151, 2.151], "birefringence": 0.115, "reflectance_below_the_gap": 0.128, "electronic_polarisability_Å3_per_formula_unit": 17.2, "static_permittivity_tensor": [[11.3, 0, 0], [0, 11.3, 0], [0, 0, 9.93]], "electronic_permittivity_tensor": [[4.63, 0, 0], [0, 4.63, 0], [0, 0, 4.15]], "born_charges_e": [{"site": "Ca", "mean": 2.21, "tensor": [[2.16, 0, 0.01], [0, 2.12, -0.06], [-0.17, 0.18, 2.33]]}, {"site": "Se", "mean": -1.97, "tensor": [[-2.31, 0, 0], [0, -2.31, 0], [0, 0, -1.3]]}, {"site": "F", "mean": -1.55, "tensor": [[-1.32, 0.08, -0.04], [0.08, -1.43, 0.19], [-0.11, 0.31, -1.9]]}], "infrared_active_frequencies_cm-1": [139, 153, 157, 164, 186, 207, 223, 226, 257, 264, 283, 308], "permittivity_that_each_adds": [1.21, 0.37, 0.08, 0.18, 0.54, 0.05, 2.28, 0.01, 0.2, 0.16, 1.25, 0.01], "other_optical_frequencies_cm-1": [118, 131, 136, 143, 165, 187, 201, 215, 247, 267, 272, 287, 310, 314], "highest_polar_longitudinal_frequency_cm-1": 407}, "structure": {"cell": {"a": 6.837, "c": 19.865}, "sites": [["Ca", "18f", 0.0004, 0.3245, 0.0883], ["Se", "6c", 0, 0, 0.3333], ["F", "18f", -0.0004, 0.6669, 0.1278]], "relaxed_in": "r²SCAN", "starting_structure": "a calculated one from the Alexandria database"}, "ground_state": {"method": "r²SCAN", "program": "dft", "energy_above_hull_meV_per_atom": 92, "magnetic_order": "none"}, "notes_on_the_results": {"notes": ["The least direct gap is only 1.42 eV in r²SCAN, whose gaps are usually too narrow, so the electronic permittivity and the figures that grow with it may be too large. In our tests r²SCAN's ε∞ was 7% above measurement in GaAs, but 29% in Cu₂O, whose band edge has d states.", "Of the 6.35 that the ions add to the mean permittivity, 2.28 comes from the vibration at 223 cm⁻¹ (kinetic energy 68% F and 30% Ca), 1.25 from that at 283 cm⁻¹ (73% F and 26% Ca) and 1.21 from that at 139 cm⁻¹ (54% Ca, 31% Se and 15% F). The polar vibrations' mean frequency, weighted by what each adds and taken over inverse squares, is 192 cm⁻¹.", "The lowest optical vibration's kinetic energy is 87% Ca, and the highest one's 79% F and 21% Ca.", "The structure's symmetry forbids piezoelectricity."]}, "run_times": {"this_property": ["r²SCAN DFPT Γ-point phonons, permittivity and Born charges with their ground state (14 atoms, 98 k-points, further k-points of its own for the field's response): 2.4 min on 16 vCPUs (Intel Xeon)."]}}